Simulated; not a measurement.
{"formula": "KAs4O6(N3)", "space_group": "P6/mmm", "property": "surface energy and band edges", "of": {"face": "(1 0 -1 0)", "termination": "half a plane of O, with 2 As at 0.76 Å beneath it as cut"}, "method": {"name": "r²SCAN on a slab, with HSE06 for the band edges that are marked so", "program": "dft", "known_error": "In our tests on ten faces, ionisation energies were on average 0.4 eV off in HSE06 and 0.8 in r²SCAN, and up to 1.1 and 1.7 too low (MgO), and seven faces' affinities 0.3 and 0.4 eV off on average, and up to 0.9 and 1.2; the surface energy is untested."}, "notes": ["The band edges are the crystal's own, and leave out the face's states in the gap.", "The cut leaves half of one plane on each side, and a face that ends in a whole plane can have very different values.", "The cut breaks 8.0 As–O (1.80 Å) and 8.0 K–O (3.08 Å) bonds per nm², for the two new faces together.", "The slab is bare and stoichiometric. A learned potential (PET-OMat) chose its cut and starting positions, from which r²SCAN relaxed it, with its middle held. A reconstruction may have been missed.", "The remaining notes are on the crystal's structure and ground state.", "r²SCAN makes azides too stable beside N₂. So an azide can seem stable though the real one would release energy by giving off N₂.", "The gap in r²SCAN is typically 20 to 30% too narrow, by our tests."], "caution": "Some of these results are doubtful; see the notes after them.", "structure": {"cell": {"a": 5.237, "c": 9.551}, "sites": [["K", "1a", 0, 0, 0], ["As", "4h", "1/3", "2/3", 0.2714], ["O", "6i", 0.5, 0, 0.1698], ["N", "1b", 0, 0, 0.5], ["N", "2e", 0, 0, 0.3767]], "relaxed_in": "r²SCAN", "starting_structure": "a measured one from the Crystallography Open Database", "slab": {"atoms": 70, "thickness_A": 22.7, "surface_cell": {"a": 5.24, "b": 9.55, "gamma": 90.0}}}, "values": {"surface_energy_J_per_m2": 0.42, "ionisation_energy_eV": 5.11, "electron_affinity_eV": 1.75, "ionisation_energy_hse06_eV": 5.53, "electron_affinity_hse06_eV": 1.41, "gap_at_face_eV": 2.38, "empty_surface_states_below_conduction_bottom_eV": 0.97, "tensile_surface_stress_averaged_over_directions_N_per_m": -0.2, "outer_atoms_move_out_from_slab_middle_A": {"O": -0.47}}, "ground_state": {"method": "r²SCAN", "program": "dft", "energy_above_hull_meV_per_atom": 99, "magnetic_order": "none"}, "notes_on_the_results": {"notes": ["Relaxing forms new As–O bonds of 1.82 Å in place of severed ones.", "It moves O atoms by up to 1.7 Å, so the values are of a face that has rearranged, and may no longer end as it was cut."]}, "run_times": {"this_property": ["The learned potential PET-OMat, first guess at the structure, which DFT may not use (14 atoms): 15 s on 4 vCPUs (AMD EPYC).", "The learned potential PET-OMat, screening and relaxations of candidate slabs, 3 runs (at most 128 atoms): from 3.0 min (1 face) to 16 min (12 faces) on 16 vCPUs (AMD EPYC), summing to 23 min.", "r²SCAN relaxation in a fixed cell, 6 runs (cell with vacuum): from 25 s (42 atoms, 8 k-points, 7 steps) to 65 s (98 atoms, 4 k-points, 5 steps) on 16 vCPUs, summing to 3.4 min.", "r²SCAN single point, 7 runs (cell with vacuum): from 9 s (42 atoms, 12 k-points) to 51 s (84 atoms, 12 k-points) on 16 vCPUs, summing to 2.7 min.", "r²SCAN single point, 5 runs: from 8 s (14 atoms, 72 k-points) to 33 s (56 atoms, 6 k-points, cell with vacuum) on 4 vCPUs (AMD EPYC), summing to 86 s.", "r²SCAN single point with band energies, 3 runs (cell with vacuum): from 43 s (70 atoms, 12 k-points, bands at 18 k-points) to 2.4 min (84 atoms, 12 k-points, bands at 18 k-points) on 16 vCPUs, summing to 4.1 min.", "r²SCAN single point with band energies, 2 runs (14 atoms, bands at 1 k-point): 6 s (48 k-points) and 8 s (32 k-points) on 4 vCPUs.", "HSE06 single point, 4 runs: from 6 s (14 atoms, 32 k-points) to 2.0 min (70 atoms, 4 k-points, cell with vacuum) on 16 vCPUs (AMD EPYC), summing to 4.3 min.", "Together these used 10 vCPU-hours.", "These runs were for 3 cuts of its faces together."]}}